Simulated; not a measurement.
{"film": "amorphous In–Ga–Zn oxide (In:Ga:Zn = 10:1:1)", "defect": "an oxygen vacancy", "method": "Plane-wave PAW DFT in VASP 6.6.1, with the potentials In_d, Ga_d_GW, Zn, O and H, at 450 eV, in a periodic amorphous cell of about 72 metal atoms, made self-consistent at the one k-point (¼, ¼, ¼). Each run begins with a rough one in PBEsol, which in a charged cell gives a BRMIX warning, as it starts from neutral atoms. Every run is a single point at a structure that r²SCAN relaxed in our DFT code, in a cell that a learned potential had quenched. A defect's structure is a minimum from a search about one site. It needn't be the lowest there, nor its charge the stable one. The cell has one defect for about 100 O, and a uniform background cancels any charge. Its O are matched to the perfect film's by the least movement, which also names any vacant site, and a distance from the defect is from the nearest of that site and its H. r²SCAN and LAK are meta-GGAs, and HSE06 is a screened hybrid. A shift is a core electron's binding energy, as XPS sees it, less its element's mean in the perfect cell. An initial-state shift has no hole, and is that of the depth of r²SCAN's 1s level, for the metals too. A shift with the hole comes from the cost in total energy of taking an electron from one atom's O 1s, In 3d, Ga 2p or Zn 2p shell and out of the cell, while the valence electrons relax, without spin, and the atoms and the other core electrons are held. That cost less the 1s level's depth is set against its mean over eight O, or two atoms of that metal, drawn at random from the perfect cell, and the difference is added to the initial-state shift. A defect's cell is aligned with the perfect one on the levels of the half of the atoms that lie furthest from the defect. The atoms described are any hydroxyl's O, the nearest metal to any H on metal and, where electrons are trapped, the nearby metal or pair of metals whose spheres gain most s electrons in r²SCAN. Beside an H, those must also match the metals that hold the electrons in our DFT code. If that leaves no O or no metal, the most changed one is added, which is that within 4 Å whose 1s level the defect moves most, up or down. In, Ga and Zn count as bonded to O within 2.65, 2.35 and 2.5 Å, and to H within 2.45, 2.2 and 2.25, and H to O within 1.3.", "film's_making": "The film is modelled by 7 cubic, periodic and stoichiometric cells of 177 atoms, with no surface and no hydrogen of their own. A learned potential cooled each from a melt, at 30 K/ps from 1,900 to 700 K, at no pressure. Most compositions were cooled more slowly, but those like this one then tend to crystallise. 1 more of this film's cells was dropped for beginning to crystallise. r²SCAN relaxed the cells to zero pressure, though a cube keeps a shear stress of about 1 GPa, and aged them: it put a vacancy (neutral, and +2) or a proton at each O, or a hydride beside each metal atom, relaxed, undid that and relaxed again, and kept any form that was over 0.04 eV lower with no O–O or metal–metal bond. A wider search can still find lower ones. A sputtered or ALD film isn't made so, and its structure may differ.", "known_errors": "An initial-state shift can have the wrong sign beside a defect: in our first 450 or so defects, r²SCAN's hole added 0.4 to 1.0 eV at a hydroxyl, and took 0.3 to 1.0 eV from a metal with trapped electrons, 0.2 ± 0.1 from a hydride's metal and 0.1 ± 0.2 from an O beside a vacancy. Beside a charged defect that was alone, with no free carriers, the shifts would be roughly 0.2 eV higher for each positive charge and lower for each negative one, which can be 100% of them, and that isn't added. The few drawn atoms leave the zero of the shifts with a hole unsure by about 0.04 eV, or 8% of a shift of 0.5 eV. In five defects' cells, a cutoff of 600 eV or four k-points moved r²SCAN's shifts by at most 0.01 eV, or 2% of their mean size. Between gases, such shifts were within about 5% of those of PySCF with all electrons, though each metal had only two or three gases. No larger cell was tried, and no second code has repeated a film.", "lab_check": "Against hydroxyls' measured O 1s shifts in eight crystalline hydroxides and oxyhydroxides, r²SCAN's were 14% (0.16 eV) off on average, mostly too small, which passes our bar of 25%. LAK's and HSE06's were 12% off. In amorphous InGaZnO₄, ZnGa₂O₄ and ZnAl₂O₄, seven separations of O 1s from a metal's line, less the same in that metal's own oxide, were 92% (0.23 eV) off in r²SCAN, which misses that bar, though the sources themselves scatter by 0.1 to 0.3 eV. The shifts of metal–metal bonds in GaSe and InSe had the right sign and were 33% too small, but are too few for a test. No shift at a vacancy or a hydride was checked.", "series": "XPS shifts: oxygen vacancies in amorphous In–Ga–Zn oxide (In:Ga:Zn = 10:1:1)", "cell": {"name": "cell 3, site 114", "atoms_with_no_defect": "In60 Ga6 Zn6 O105", "side_Å": 13.24, "film's_density_g/cm³": 6.57}, "charge": "+2", "metals_about_the_vacant_site_in_the_perfect_film": "In4", "atoms_within_4_Å_of_the_defect_or_described_below,_by_their_numbers_in_this_cell,_xyz_in_Å": "the vacant site: 0.00 0.00 0.00; O 133: 1.42 -1.20 0.40; O 143: -1.34 1.04 1.21; In 42: -1.27 1.23 -1.12; In 7: 0.80 1.59 1.45; O 105: 0.51 2.41 -0.42; In 30: -1.94 -0.94 1.64; O 139: -1.19 -2.47 0.48; In 51: 2.33 -1.07 -1.44; O 162: -2.50 -0.35 -1.66; O 134: 0.32 -1.79 -2.41; In 34: -1.58 -2.26 -1.54; O 172: 1.82 0.41 2.71; O 157: -0.41 1.30 -3.00; In 35: 0.67 -2.85 1.54; O 137: 2.10 0.64 -2.66; O 86: 3.48 0.43 -0.10; O 129: -0.46 -1.74 3.07; In 49: 3.31 -0.89 1.49; O 141: -2.24 2.98 -0.61; In 33: 1.90 2.62 -1.97; O 158: -3.86 -0.40 0.89", "atoms": [{"line": "O 1s of atom 143", "is": "the most changed O within 4 Å", "neighbours_(and_how_many_O_each_metal_has)": "In at 2.11 Å (5 O), In at 2.23 Å (4 O), In at 2.25 Å (5 O), In at 2.34 Å (5 O)", "from_the_defect_Å": 2.09, "in_the_perfect_film": "In at 2.06 Å (5 O), In at 2.08 Å (6 O), In at 2.18 Å (5 O)", "moved_from_there_Å": 0.77, "initial-state_shift_in_r²SCAN_eV": 0.88, "of_which_the_change_from_the_perfect_film_eV": 0.91, "shift_with_the_hole_eV": {"r²SCAN": 0.63, "LAK": 0.65, "HSE06": 0.69}}, {"line": "In 3d of atom 7", "is": "the most changed metal within 4 Å", "neighbours": "O at 2.00, 2.06, 2.11 and 2.23 Å; nearest metal In at 3.28 Å", "from_the_defect_Å": 2.29, "in_the_perfect_film": "O at 2.04, 2.12, 2.15, 2.18 and 2.18 Å; nearest metal In at 3.22 Å", "moved_from_there_Å": 0.26, "initial-state_shift_in_r²SCAN_eV": 0.64, "of_which_the_change_from_the_perfect_film_eV": 0.71, "shift_with_the_hole_eV": {"r²SCAN": 0.59, "LAK": 0.59, "HSE06": 0.66}}], "other_atoms_within_4_Å": {"columns": "the atom (and its neighbours), its distance from the defect in Å, its initial-state shift in r²SCAN, and the change in that from the perfect film, in eV", "rows": ["O 133 (In3, was In3Ga) 1.90 -0.69 -0.42", "In 42 (5 O) 2.09 0.30 0.44", "O 105 (In4) 2.50 0.81 0.60", "In 30 (5 O, was 6 O) 2.71 0.04 0.09", "O 139 (In3) 2.78 -0.22 0.01", "In 51 (6 O, was 5 O) 2.94 0.01 0.03", "O 162 (In4) 3.02 0.10 0.05", "O 134 (In4) 3.02 -0.22 -0.24", "In 34 (5 O) 3.16 -0.34 -0.26", "O 172 (In4, was In3) 3.29 0.31 0.39", "O 157 (In3) 3.29 -0.15 -0.05", "In 35 (6 O) 3.31 -0.14 -0.16", "O 137 (In4) 3.45 0.08 -0.19", "O 86 (In2Ga) 3.51 -0.21 -0.19", "O 129 (In3Ga) 3.56 0.28 -0.03", "In 49 (6 O, was 5 O) 3.74 0.01 -0.30", "O 141 (In4) 3.78 0.14 0.17", "In 33 (5 O) 3.79 0.09 0.04", "O 158 (In3) 3.98 -0.06 -0.04"]}, "initial-state_shifts_in_r²SCAN_of_the_cell's_104_O": {"mean_change_from_the_perfect_film_of_the_13_within_4_Å_eV": 0.07, "greatest_eV": {"here": 1.29, "at_the_same_sites_in_the_perfect_film": 1.23}, "number_over_+0.8_eV": {"here": 3, "at_the_same_sites_in_the_perfect_film": 1}}, "rough_addition_to_the_shifts_beside_the_defect_if_it_were_alone,_with_no_background_or_free_carriers,_as_a_point_charge_in_the_film's_calculated_static_permittivity_eV": 0.35, "mean_seconds_for_one_hole_on_16_vCPUs,_with_the_last_two_starting_from_r²SCAN's_orbitals": {"the start in PBEsol": 282, "r²SCAN": 438, "LAK": 612, "HSE06": 3039}, "run_times": ["r²SCAN ground state, with core levels and field gradients, in VASP, 2 runs (176 to 177 atoms): 609 to 698 s each on 16 vCPUs (AMD EPYC, Intel Xeon).", "single points with a core hole in r²SCAN, then LAK, then HSE06, in VASP, 2 runs (176 atoms): 4,327 to 4,417 s each on 16 vCPUs (AMD EPYC).", "LAK ground state, with core levels and field gradients, in VASP (176 atoms): 1,161 s on 16 vCPUs (Intel Xeon).", "HSE06 ground state, with core levels and field gradients, in VASP (176 atoms): 4,606 s on 16 vCPUs (AMD EPYC)."]}